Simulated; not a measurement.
{"formula": "LaPdSn", "space_group": "P-62m", "property": "relaxed structure and formation energy", "method": {"name": "r²SCAN", "program": "dft", "known_error": "On alloys and other crystals with few anions or none in our tests, it missed measured formation enthalpies by 0.05 eV per atom and volumes by 1.5% on average."}, "notes": ["A learned potential took the relaxation's first steps, and DFT finished it. No distortion of lower symmetry was looked for, except any that an order of spins or orbitals brings, so the crystal may be unstable against one.", "The values with spin–orbit coupling rest on a further run, with no atom moved. All the others leave it out.", "The hull is built from a list of measured and predicted phases of these elements, in the same method. Most of those were relaxed by a learned potential and then loosely by DFT, which in a few left the potential's cell as it was.", "In our tests the cohesive energies of 22 transition metals missed by 0.4 eV per atom on average, and a compound carries its elements' errors in proportion.", "The states at the Fermi level are averaged over about 0.1 eV.", "A label such as Pd1 counts that element's sites, in the structure's order.", "r²SCAN puts grey tin, the reference for Sn, about 0.1 eV per atom too far below white tin, the metal (against the real difference in Mehl et al., arXiv:2010.07168). So a metal's formation energy can be about 0.1 eV too high for each Sn atom, as our fit to measured intermetallics also finds, with a wide scatter. That changes its energy above the hull only where elemental Sn is a competing phase."], "structure": {"cell": {"a": 7.7, "c": 4.212}, "sites": [["La", "3f", 0.4152, 0, 0], ["Pd", "1a", 0, 0, 0], ["Pd", "2d", "1/3", "2/3", 0.5], ["Sn", "3g", 0.7536, 0, 0.5]], "relaxed_in": "r²SCAN", "before_relaxation": {"source": "a calculated one from the Materials Project", "space_group": "P-62m", "cell": {"a": 7.699, "c": 4.216}, "sites": [["La", "3f", 0.4153, 0, 0], ["Pd", "1a", 0, 0, 0], ["Pd", "2d", "1/3", "2/3", 0.5], ["Sn", "3g", 0.7533, 0, 0.5]]}}, "values": {"formation_energy_eV_per_atom": -0.985, "energy_above_hull_meV_per_atom": 0, "cohesive_energy_eV_per_atom": 4.75, "band_gap_eV": 0.0, "states_at_fermi_level_per_eV_per_atom": 0.24, "unenhanced_sommerfeld_coefficient_mJ_per_K2_per_mol_of_atoms": 0.58, "density_g_per_cm3": 8.38, "volume_Å3_per_atom": 24.04, "magnetic_order": "none", "formation_energy_with_spin_orbit_eV_per_atom": -0.984, "band_gap_with_spin_orbit_eV": 0.0, "states_at_fermi_level_with_spin_orbit_per_eV_per_atom": 0.25, "dimensions_of_bonding": 3, "is_polar": false, "nearest_neighbours_Å": {"Pd–Sn": 2.83, "La–Pd": 3.13}, "neighbours": {"La": "5 Pd (4 at 3.13 and 1 at 3.20 Å), 6 Sn (2 at 3.35 and 4 at 3.49 Å) and 4 La at 4.01 Å", "Pd1": "6 Sn at 2.83 Å and 3 La at 3.20 Å", "Pd2": "3 Sn at 2.96 Å and 6 La at 3.13 Å", "Sn": "4 Pd (2 at 2.83 and 2 at 2.96 Å), 2 Sn at 3.29 Å and 6 La (2 at 3.35 and 4 at 3.49 Å)"}, "lowest_mixture_of_other_formulas": [{"formula": "La3Pd2Sn3", "space_group": "Cmcm", "share_of_atoms": 0.667, "formation_energy_eV_per_atom": -0.96, "structure_is_from": "Alexandria"}, {"formula": "LaPd2Sn", "space_group": "Pnma", "share_of_atoms": 0.333, "formation_energy_eV_per_atom": -0.9, "structure_is_from": "Alexandria"}], "energy_above_that_mixture_meV_per_atom": -46}, "notes_on_the_results": {"notes": ["The formation energy is relative to double hcp La, fcc Pd (ferromagnetic in r²SCAN, unlike the real metal; the moments lower it by about 10 meV per atom) and grey Sn.", "Another structure of this formula, one from the Materials Project in space group Pnma, lies 14 meV per atom above the crystal.", "The relaxed crystal is itself among the listed phases, one from the Materials Project, and the Materials Project or the COD lists a sample in its space group.", "No lower state came from starting with parallel spins."]}, "run_times": {"relaxation_and_ground_state": ["r²SCAN single point, 4 runs (9 atoms): from 10 s (225 k-points, light settings) to 43 s (225 k-points, spin-polarised, light settings) on 4 vCPUs (AMD EPYC), summing to 1.7 min.", "r²SCAN single point (9 atoms, 225 k-points, spin-polarised, light settings): 3 s on one H100 GPU.", "r²SCAN relaxation (9 atoms, 225 k-points, 6 steps): 2.3 min on 4 vCPUs (Intel Xeon Platinum 8259CL).", "r²SCAN single point with band energies (9 atoms, 250 k-points, bands at 120 k-points): 43 s on 4 vCPUs (AMD EPYC).", "r²SCAN single point with density of states (9 atoms, 112 k-points, 896-point k-mesh for the density of states): 38 s on 4 vCPUs (Intel Xeon 6975P-C).", "r²SCAN+SOC single point with density of states (9 atoms, 112 k-points, 896-point k-mesh for the density of states): 10 min on 4 vCPUs (Intel Xeon Platinum 8175M).", "Together these used 62 vCPU-minutes and 3 s of an H100."]}}